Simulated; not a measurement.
{"material": "amorphous W₆₄B₃₆", "nominal_atomic_percent": {"B": 36.0, "W": 64.0}, "how_its_cells_were_made": "The learned potential PET-MAD-S 1.6 cooled 6 melts of about 100 atoms (starting temperature 4500 K) at 120 K/ps, with its pressure corrected to DFT's, to 45% of their starting temperature, and then to 300 K in a few ps. VASP, in r²SCAN at one k-point, without spin, then relaxed each glass's atoms and volume at 0 K. So fast a quench leaves more disorder than a real glass has, and the composition may really crystallise or unmix.", "cell": "Number 1 of 6. One cell's values scatter about the glass's.", "atoms_in_the_cell": {"B": 36, "W": 64}, "structure": {"method": "A learned potential's quench, relaxed in r²SCAN by VASP.", "cubic_cell_side_angstrom": 10.797, "positions_angstrom": {"B": [[6.05, 0.96, 0.24], [2.02, 7.6, 0.69], [5.99, 0.69, 5.14], [10.75, 7.67, 7.41], [3.71, 7.51, 1.25], [9.91, 9.01, 9.87], [4.2, 8.62, 7.91], [0.62, 8.02, 3.48], [7.84, 8.63, 5.88], [4.99, 7.58, 6.78], [5.39, 3.04, 2.28], [7.78, 1.14, 0.68], [1.08, 6.08, 0.74], [3.97, 4.0, 6.09], [5.9, 3.68, 8.7], [5.24, 9.79, 8.61], [9.25, 3.36, 3.63], [6.81, 7.5, 6.88], [0.92, 0.8, 5.49], [2.56, 2.49, 2.82], [10.09, 3.43, 2.08], [5.13, 5.32, 9.49], [0.21, 1.07, 10.08], [8.1, 4.52, 4.2], [1.22, 6.49, 7.62], [0.64, 2.47, 6.46], [1.56, 2.76, 8.09], [4.53, 8.42, 5.3], [2.15, 10.53, 6.08], [8.86, 6.97, 1.87], [6.83, 8.4, 4.03], [8.03, 1.78, 7.33], [7.85, 5.74, 1.08], [6.69, 8.35, 0.22], [0.07, 9.22, 8.34], [7.67, 6.33, 8.03]], "W": [[10.26, 9.48, 6.08], [1.08, 0.56, 7.86], [5.16, 3.39, 0.12], [1.18, 4.55, 9.55], [7.79, 3.98, 7.16], [7.29, 2.06, 9.4], [5.09, 9.99, 3.74], [2.38, 8.78, 4.65], [7.15, 6.29, 3.11], [2.88, 1.95, 6.4], [4.35, 10.41, 6.44], [2.55, 9.42, 1.99], [1.25, 9.91, 10.22], [2.32, 4.27, 4.29], [5.59, 2.34, 6.87], [4.54, 2.31, 4.22], [5.97, 7.62, 8.97], [3.25, 5.59, 0.05], [2.02, 8.64, 7.34], [7.51, 4.78, 9.84], [9.88, 5.15, 0.38], [2.09, 6.56, 2.72], [7.63, 3.73, 1.99], [3.37, 6.44, 8.26], [7.78, 9.2, 1.98], [8.47, 7.34, 10.42], [3.57, 6.39, 5.36], [9.19, 8.0, 3.99], [7.49, 2.41, 4.89], [10.07, 4.18, 5.59], [9.85, 5.69, 8.01], [4.3, 4.87, 2.53], [5.68, 5.41, 7.23], [0.5, 2.43, 3.89], [10.79, 10.26, 3.5], [9.08, 1.34, 2.65], [9.57, 2.51, 0.05], [5.09, 9.65, 0.84], [9.6, 1.27, 5.84], [3.69, 3.7, 8.46], [6.4, 1.12, 2.48], [8.24, 6.28, 5.71], [0.57, 6.73, 5.43], [2.3, 2.1, 10.09], [10.67, 8.08, 1.37], [7.85, 10.36, 4.48], [7.29, 10.07, 9.89], [1.09, 1.17, 1.49], [10.17, 5.45, 3.18], [4.7, 0.99, 9.27], [8.69, 8.37, 7.99], [5.77, 6.44, 0.67], [7.07, 10.65, 7.07], [10.09, 2.95, 8.27], [3.92, 1.26, 1.4], [9.65, 10.51, 0.66], [9.42, 0.23, 8.63], [1.66, 4.55, 6.78], [1.45, 3.92, 1.51], [2.56, 0.58, 3.95], [3.41, 8.52, 10.0], [4.79, 7.52, 3.22], [5.8, 4.64, 4.74], [0.71, 7.28, 9.64]]}}, "density": {"method": "The volume that VASP's r²SCAN gave after the learned potential's quench.", "known_error": "Against 31 measured amorphous metals it was 3% high on average, and its root-mean-square error in a change was 9%.", "g_per_cm3": 16.0}, "resistivity": {"method": "Calculated by the Kubo–Greenwood formula, in r²SCAN without spin, by our plane-wave PAW DFT code, at 500 eV on a shifted 3×3×3 mesh. The formula's delta function is broadened to a half-width of 0.1 eV at 1/e of its height. The conductivity is averaged over the axes. The structure is VASP's relaxed one, with no thermal motion, so the temperature enters only by the Fermi function. Spin–orbit coupling, localisation beyond the cell, and a real sample's impurities, voids and surfaces are left out.", "known_error": "It narrowly missed our bar on 93 measured amorphous metals with under 40% of Mn, Fe and Co. It was about 10% low on average, and the root-mean-square error of the logarithm was 26% (32% among films), against 53% for one constant. By a split made afterwards, the 71 that are based on transition metals give 21% against 28%, with 83% of clearly different pairs in the right order, where our bar is 85%. All ten that measure over 300 µΩ cm came out at 0.4 to 0.7 of that. Only one of the 93 held nitrogen, and none was a boride or phosphide of an early transition metal.", "cautions": ["Some of these results are doubtful; see the notes after them."], "at_300_k_microohm_cm": 181.0, "at_other_broadenings_microohm_cm": {"0.05 eV": 199.0, "0.2 eV": 167.0, "0.4 eV": 153.0}, "notes_on_the_results": {"cautions": ["In this cell, the program found no broadening at which the conductivity is level at 300 K.", "Among the checked alloys that were calculated at 100 to 200 µΩ cm, one constant did as well as this method (22%), so a small difference from another such alloy may not be real."]}}, "density_of_states": {"method": "Our sums over the same levels, in r²SCAN without spin, by our plane-wave PAW DFT code, each broadened by exp(−x²/s²) with s = 0.15 eV, and counting both spins.", "known_error": "It wasn't checked against measurements. A measured Sommerfeld coefficient is larger than the bare one, by the electrons' coupling to vibrations and spins.", "at_the_fermi_level_per_ev_and_atom": 0.42}, "run_times": ["r²SCAN ground state and Kubo–Greenwood sums in our DFT code (100 atoms): 143 s on 16 vCPUs (AMD EPYC)."]}